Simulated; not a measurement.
{"series": "Ions by the loss of Cl from TiCp₃₋ₙClₙ, in the gas", "what_changes": "the number of Cp ligands that Cl replaces, n", "about": "These values are gathered from the members' own records, and the series may have further members that aren't given here. A pair of members is compared in the methods that have both. The methods disagree on it if two put it in opposite orders, each by more than any stated margin, and it's otherwise too close to tell if one is within that margin. Signs are counted likewise. A percentage is null where the mean size is within the margin. Agreement between methods doesn't show that they're right.", "quantities": [{"quantity": "the threshold at 0 K of dissociative attachment, with the electron on what is lost, in eV", "methods_and_checks": ["A threshold is the least energy that an electron has to bring for the parts at rest, with no barrier or resonance calculated, and a negative one means that the step gives out energy. Single points in PySCF, in a triple-zeta basis with diffuse functions (quadruple zeta for CCSD(T)), on ωB97X-D3(BJ) structures, with a shared spin–orbit shift and, unless the value is vertical, zero-point energy. A member may never have been made. Each ion has the lowest form that any start reached. Other isomers weren't searched for, and may lie lower. Thresholds of attachment aren't checked against measurements."], "members": [{"member": "e⁻ + TiCp2Cl → TiCp2 + Cl⁻", "ωB97M-V": 0.64, "PBE0-D3(BJ)": 0.76, "r²SCAN-D4": 0.88, "B2GP-PLYP-D3(BJ)": 0.91}, {"member": "e⁻ + TiCpCl2 → TiCpCl + Cl⁻", "ωB97M-V": 0.78, "PBE0-D3(BJ)": 0.89, "r²SCAN-D4": 1.02, "B2GP-PLYP-D3(BJ)": 0.98, "CCSD(T)": 1.03}, {"member": "e⁻ + TiCl3 → TiCl2 + Cl⁻", "ωB97M-V": 0.8, "PBE0-D3(BJ)": 0.94, "r²SCAN-D4": 1.13, "B2GP-PLYP-D3(BJ)": 0.96, "CCSD(T)": 1.04}], "agreement": {"margin": 0.05, "all methods": {"on_each_member's_sign": {"agree": 3, "disagree": 0}, "on_each_pair's_order": {"agree": 1, "disagree": 0, "too_close_to_tell": 2}}, "PBE0-D3(BJ) against ωB97M-V": {"on_each_member's_sign": {"agree": 3, "disagree": 0}, "on_each_pair's_order": {"agree": 2, "disagree": 0, "too_close_to_tell": 1}, "mean_difference": 0.123, "mean_absolute_difference_as_percent_of_the_mean_size": 16.7, "mean_absolute_difference_in_changes_between_members_as_percent_of_their_mean_size": 18.7}, "r²SCAN-D4 against ωB97M-V": {"on_each_member's_sign": {"agree": 3, "disagree": 0}, "on_each_pair's_order": {"agree": 2, "disagree": 0, "too_close_to_tell": 1}, "mean_difference": 0.27, "mean_absolute_difference_as_percent_of_the_mean_size": 36.5, "mean_absolute_difference_in_changes_between_members_as_percent_of_their_mean_size": 56.2}, "B2GP-PLYP-D3(BJ) against ωB97M-V": {"on_each_member's_sign": {"agree": 3, "disagree": 0}, "on_each_pair's_order": {"agree": 1, "disagree": 0, "too_close_to_tell": 2}, "mean_difference": 0.21, "mean_absolute_difference_as_percent_of_the_mean_size": 28.4, "mean_absolute_difference_in_changes_between_members_as_percent_of_their_mean_size": 68.8}, "CCSD(T) against ωB97M-V": {"on_each_member's_sign": {"agree": 2, "disagree": 0}, "on_each_pair's_order": {"agree": 0, "disagree": 0, "too_close_to_tell": 1}, "mean_difference": 0.245, "mean_absolute_difference_as_percent_of_the_mean_size": 31.0, "mean_absolute_difference_in_changes_between_members_as_percent_of_their_mean_size": null}}}, {"quantity": "the threshold at 0 K of dissociative ionisation, in eV", "methods_and_checks": ["A threshold is the least energy that an electron has to bring for the parts at rest, with no barrier or resonance calculated, and a negative one means that the step gives out energy. Single points in PySCF, in a triple-zeta basis with diffuse functions (quadruple zeta for CCSD(T)), on ωB97X-D3(BJ) structures, with a shared spin–orbit shift and, unless the value is vertical, zero-point energy. A member may never have been made. Each ion has the lowest form that any start reached. Other isomers weren't searched for, and may lie lower. The check that follows covers only the members that are marked as within it. On 16 measured thresholds of dissociative ionisation (of halomethanes, three hydrides and three carbonyls), ωB97M-V is off by a mean of 0.25 eV (2.1%), which passes the limit of 3% that was set beforehand, as do its trends."], "members": [{"member": "e⁻ + TiCp2Cl → TiCp2⁺ + Cl + 2 e⁻", "ωB97M-V": 10.06, "PBE0-D3(BJ)": 10.03, "r²SCAN-D4": 10.18, "B2GP-PLYP-D3(BJ)": 10.09}, {"member": "e⁻ + TiCpCl2 → TiCpCl⁺ + Cl + 2 e⁻", "ωB97M-V": 11.17, "PBE0-D3(BJ)": 11.15, "r²SCAN-D4": 11.32, "B2GP-PLYP-D3(BJ)": 11.21, "CCSD(T)": 11.33}], "agreement": {"margin": 0.05, "all methods": {"on_each_member's_sign": {"agree": 2, "disagree": 0}, "on_each_pair's_order": {"agree": 1, "disagree": 0}}, "PBE0-D3(BJ) against ωB97M-V": {"on_each_member's_sign": {"agree": 2, "disagree": 0}, "on_each_pair's_order": {"agree": 1, "disagree": 0}, "mean_difference": -0.025, "mean_absolute_difference_as_percent_of_the_mean_size": 0.2, "mean_absolute_difference_in_changes_between_members_as_percent_of_their_mean_size": 0.9}, "r²SCAN-D4 against ωB97M-V": {"on_each_member's_sign": {"agree": 2, "disagree": 0}, "on_each_pair's_order": {"agree": 1, "disagree": 0}, "mean_difference": 0.135, "mean_absolute_difference_as_percent_of_the_mean_size": 1.3, "mean_absolute_difference_in_changes_between_members_as_percent_of_their_mean_size": 2.7}, "B2GP-PLYP-D3(BJ) against ωB97M-V": {"on_each_member's_sign": {"agree": 2, "disagree": 0}, "on_each_pair's_order": {"agree": 1, "disagree": 0}, "mean_difference": 0.035, "mean_absolute_difference_as_percent_of_the_mean_size": 0.3, "mean_absolute_difference_in_changes_between_members_as_percent_of_their_mean_size": 0.9}}}]}